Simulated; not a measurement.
{"formula": "CaP", "space_group": "P-62m", "property": "point defect", "of": {"defect": "Ca vacancy", "site": ["Ca", "3g", 0.6428, 0, 0.5]}, "method": {"name": "HSE06 supercell at one k-point, with the atoms held where r²SCAN left them after a search in PBEsol, and corrected for its size", "program": "VASP 6.6.1, with our DFT code for the band gap and the permittivities, and pydefect 0.10.1 for the correction"}, "notes": ["Charges from +2 to −2 were calculated, in a supercell of 48 atoms whose images lie 9.5 Å apart. There, at one mean-value k-point, away from Γ, VASP relaxed eleven defect structures with PBEsol, and then, with r²SCAN, the best at each charge that the defect held. A relaxation stops, often at its first step in the second functional, once it is predicted to gain under 4 meV more in the first or 8 meV in the second, and that gain is counted. One that runs out of steps may have up to 50 meV left. The size correction (after Kumagai and Oba) uses a static permittivity of 10.0 to 15.3 by axis. Of two sites it is on the one that is lowest at a charge of 0, by 0.11 eV in PBEsol. Its other charges were started only there, and on another site its levels may differ."], "caution": "Some of these results are doubtful; see the notes after them.", "values": {"host_band_gap_eV": 1.0, "stable_charges": null, "transition_levels": [{"charges": "0/-2", "above_valence_band_eV": null, "below_conduction_band_eV": null}]}, "structure": {"cell": {"a": 7.638, "c": 5.724}, "sites": [["Ca", "3f", 0.3083, 0, 0], ["Ca", "3g", 0.6428, 0, 0.5], ["P", "2e", 0, 0, 0.3042], ["P", "4h", "1/3", "2/3", 0.2007]], "relaxed_in": "r²SCAN", "starting_structure": "a calculated one from the Materials Project"}, "ground_state": {"method": "r²SCAN", "program": "our DFT code", "energy_above_hull_meV_per_atom": 0, "magnetic_order": "none"}, "notes_on_the_results": {"notes": ["VASP then ran HSE06 on two of the defect's structures and on the perfect cell, with the atoms held. Those are the states that were stable in r²SCAN or might become so, and the hybrid hasn't tested any other charge. The valence-band top is the perfect cell's highest level, moved by r²SCAN's step from its k-point to the true top, and the gap of 1.0 eV is HSE06's by our DFT code.", "As the Fermi level rises through the gap, the defect's charge seems to go from 0 to −2. (0/−2) isn't settled: at a charge of −1, its hole might trap itself in so polar a crystal, and no distortion that would trap it was calculated. The charge of 0 may not be stable at all, since the state at a charge of −1 may lie lower. No positive state was found to be stable in the gap.", "Counting from the valence-band top, the study from r²SCAN's energies, in the same gap, has (0/−1) not settled; (−1/−2) not settled. Not all of that study's levels are settled.", "At a charge of 0, its 6 nearest P (at first 2.95 to 3.00 Å away) move about 0.15 Å outwards. At a charge of −2, its 6 nearest P (at first 2.95 to 3.00 Å away) move about 0.1 Å outwards.", "At a charge of 0 a carrier has a wide orbital, which in so small a cell gains up to 0.11 eV too much by exchange with itself, so it may be bound that much less.", "These further numbers aren't settled. By HSE06's own states, at 0 and −2, (0/−2) lies 0.32 eV above the valence-band top. The energy of so spread a hole depends on the cell. At its one k-point, the perfect crystal's highest filled level lies 0.30 eV below the valence-band top, and the hole gains up to 0.11 eV by exchange with itself.", "The study in r²SCAN has these doubts, which the hybrid hasn't tested. Two or more of the vacancy's holes can bond the anions around it in many ways, and the search began from few of those. In our tests on cations' vacancies a wider one lowered some states by over 1 eV, and changed the stable charges of 25 of 38, mostly by adding a positive one low in the gap. So at the charges that hold that many holes the energy may be too high, and a stable charge or a level may be missing or wrong.", "The remaining notes are on the crystal's structure and ground state.", "At its size, the gap in r²SCAN is typically 20 to 40% too narrow, by our tests, and can be under half the real one."], "on_the_method": {"known_error": "This sort of defect wasn't checked systematically, but donors' levels deeper than 0.1 eV were 0.3 eV from measured ones on average, and anion vacancies' 0.5 eV."}}, "run_times": {"this_property": ["Our DFT code, r²SCAN single point (12 atoms, 36 k-points): 12 s on 4 vCPUs (Intel Xeon).", "Our DFT code, HSE06 single point with band energies (12 atoms, 80 k-points, bands at 2 k-points): 78 s on 16 vCPUs (Intel Xeon).", "Our DFT code, r²SCAN single point with band energies (12 atoms, 80 k-points, bands at 4 k-points): 11 s on 4 vCPUs (Intel Xeon).", "Our DFT code, r²SCAN DFPT Γ-point phonons, permittivity and Born charges with their ground state (12 atoms, 96 k-points, 288-point k-mesh for the density and further k-points of its own for the field's response): 81 s on 16 vCPUs (AMD EPYC).", "pydefect, finite-size charge corrections, 11 runs: 2 to 4 s each on 4 vCPUs (AMD EPYC), summing to 34 s.", "Its runs, timed or not, include those on the perfect crystal, and the semilocal search for the defect's structures."]}}